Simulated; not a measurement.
{"formula": "Sr2CoIrO6", "space_group": "P-1", "property": "electric field gradients and quadrupole couplings", "method": {"name": "r²SCAN+U (U = 2.3 eV on Co)", "program": "our DFT code", "known_error": "In our tests on 74 crystals, none a known magnet or with a U, 83 quadrupole couplings lay typically 10% from the measured ones, but small ones can be far off, and in four salts with nearly degenerate d orbitals Fe's Mössbauer splittings were mostly 1.6 to 3 times too large."}, "notes": ["The gradients are for atoms at rest. Vzz is the tensor's principal value of largest size. A coupling is the size of eQVzz/h, for the isotope's tabulated quadrupole moment Q (Stone, IAEA, INDC(NDS)-0833, 2021). A site's number counts its element's sites in the structure's order. The gradients are calculated with harder PAW data than usual, which can change the gradients at elements other than Ir by about a tenth.", "Spin–orbit coupling is left out, which can move the gradients at and beside Ir. In our tests it moved some heavy elements' by next to nothing, and Bi's in Bi₂Se₃ by over half.", "The gradients are those of the magnetic state, whose order, uneven filling of the orbitals or slight distortion can give a site a gradient or an asymmetry that the structure's symmetry forbids. Where it makes a site's atoms differ, the largest is given. An NQR line leaves out the hyperfine field of that order, which would split it.", "The remaining notes are on the crystal's structure and ground state.", "With spin–orbit coupling a gap in r²SCAN+U is usually too narrow, so it needn't be nearer the real one than the gap without.", "The magnetic orders were compared without spin–orbit coupling, which is strong on Ir, and can change which is lowest.", "r²SCAN+U can choose the wrong magnetic order, or give one to a crystal that really has none.", "With a U, an order of the d orbitals can distort a crystal far more than it really does."], "caution": "Some of these results are doubtful; see the notes after them.", "values": {"sites": {"Sr1": {"Vzz_1e21_V_per_m2": 2.55, "asymmetry": 0.77, "isotope": "87Sr", "quadrupole_coupling_size_MHz": 18.8, "highest_NQR_line_MHz": 2.98}, "Sr2": {"Vzz_1e21_V_per_m2": -4.42, "asymmetry": 0.77, "isotope": "87Sr", "quadrupole_coupling_size_MHz": 32.6, "highest_NQR_line_MHz": 5.17}, "Co1": {"Vzz_1e21_V_per_m2": 8.84, "asymmetry": 0.42, "isotope": "59Co", "quadrupole_coupling_size_MHz": 89.8, "highest_NQR_line_MHz": 18.9}, "Co2": {"Vzz_1e21_V_per_m2": 8.55, "asymmetry": 1.0, "isotope": "59Co", "quadrupole_coupling_size_MHz": 86.8, "highest_NQR_line_MHz": 16.6}, "O1": {"Vzz_1e21_V_per_m2": 9.27, "asymmetry": 0.12, "isotope": "17O", "quadrupole_coupling_size_MHz": 5.74, "highest_NQR_line_MHz": 1.72}, "O2": {"Vzz_1e21_V_per_m2": 8.94, "asymmetry": 0.07, "isotope": "17O", "quadrupole_coupling_size_MHz": 5.53, "highest_NQR_line_MHz": 1.66}, "O3": {"Vzz_1e21_V_per_m2": 9.15, "asymmetry": 0.08, "isotope": "17O", "quadrupole_coupling_size_MHz": 5.66, "highest_NQR_line_MHz": 1.7}, "O4": {"Vzz_1e21_V_per_m2": 9.04, "asymmetry": 0.18, "isotope": "17O", "quadrupole_coupling_size_MHz": 5.6, "highest_NQR_line_MHz": 1.67}, "O5": {"Vzz_1e21_V_per_m2": 9.0, "asymmetry": 0.08, "isotope": "17O", "quadrupole_coupling_size_MHz": 5.57, "highest_NQR_line_MHz": 1.67}, "O6": {"Vzz_1e21_V_per_m2": 9.21, "asymmetry": 0.11, "isotope": "17O", "quadrupole_coupling_size_MHz": 5.7, "highest_NQR_line_MHz": 1.71}}}, "structure": {"cell": {"a": 5.568, "b": 5.59, "c": 7.917, "alpha": 89.93, "beta": 89.9, "gamma": 89.52}, "sites": [["Sr", "2i", 0.0192, 0.5038, 0.7507], ["Sr", "2i", 0.4791, 0.003, 0.2489], ["Co", "1a", 0, 0, 0], ["Co", "1h", 0.5, 0.5, 0.5], ["Ir", "1b", 0, 0, 0.5], ["Ir", "1e", 0.5, 0.5, 0], ["O", "2i", 0.013, 0.9498, 0.2586], ["O", "2i", 0.213, 0.2684, 0.4776], ["O", "2i", 0.2341, 0.2823, 0.0214], ["O", "2i", 0.273, 0.788, 0.5311], ["O", "2i", 0.2808, 0.7651, 0.9687], ["O", "2i", 0.494, 0.5492, 0.2415]], "relaxed_in": "r²SCAN+U (U = 2.3 eV on Co)", "starting_structure": "a calculated one from the Alexandria database"}, "ground_state": {"method": "r²SCAN+U", "program": "our DFT code", "energy_above_hull_meV_per_atom": 0, "magnetic_order": "antiferromagnetic"}, "notes_on_the_results": {"notes": ["By Löwdin's projections, Ir1's d orbitals hold 6.58 electrons, and dxy + dx²−y² − (dxz + dyz)/2 − dz² is +0.01, with z along the axis of Vzz; Ir2's d orbitals hold 6.58 electrons, and dxy + dx²−y² − (dxz + dyz)/2 − dz² is 0.00, with z along the axis of Vzz. These counts move charge from anions to cations, so they compare only between sites with like neighbours, and to about 0.03 electron. A positive imbalance makes Vzz more positive, but uneven p orbitals, which aren't counted, often outweigh it.", "The gradient at Ir1 and Ir2 is less sure than the known error says. In our repeats of gradients over 0.3 × 10²¹ V/m² that passed our other checks, our DFT code's and VASP's sizes differed by over a quarter at 17 of 48 sites of Ni and 12 of 44 of Ir, against 4% of all others.", "Where the asymmetry is near 1, Vzz's sign and axis say little.", "The remaining notes are on the crystal's structure and ground state.", "The crystal's relaxation began in space group P2_1/c with 20 atoms in the primitive cell, and didn't keep that symmetry.", "The electrons with a U may settle in several states, and this is the lowest that a search found in this cell.", "The ground state's band edges weren't searched for again with spin–orbit coupling, so its gap with that may be too wide.", "The crystal has moments on Ir, which has no U, and in our tests on such compounds the gap in r²SCAN+U was typically a third of HSE06's."]}, "run_times": {"this_property": ["Our DFT code, r²SCAN+U single point with electric field gradients (40 atoms, 96 k-points, spin-polarised, 800 eV cutoff): 11 min on 16 vCPUs (AMD EPYC).", "Our DFT code, r²SCAN+U single point (40 atoms, 96 k-points, spin-polarised): 2.2 min on 16 vCPUs (AMD EPYC).", "Together these used 3.5 vCPU-hours."]}}